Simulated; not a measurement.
{"formula": "Ba2CaBi2", "space_group": "Cmc2_1", "property": "point defect", "of": {"defect": "C on Bi's site", "site": ["Bi", "4a", 0, 0.1762, 0.7428]}, "method": {"name": "r²SCAN+rVV10 supercell at one k-point, searched from several starting structures in PBEsol, corrected for its size, and set against HSE06's band edges", "program": "VASP 6.6.1, with our DFT code for the band edges and the permittivity, and pydefect 0.10.1 for the correction", "known_error": "Twenty-four acceptors' levels were 0.26 eV from measured ones on average, and mostly too deep; formation energies were 0.5 eV off for Schottky and Frenkel pairs, nearly all in halides, and a like calculation of neutral oxygen vacancies was 0.8 eV off."}, "notes": ["Charges from +3 to −1 were calculated, in a supercell of 50 atoms whose images lie 13.2 Å apart. There, at one mean-value k-point, away from Γ, VASP relaxed 19 defect structures with PBEsol, and then, with r²SCAN+rVV10, the best at each charge that the defect held. A relaxation stops, often at its first step in the second functional, once it is predicted to gain under 4 meV more in the first or 8 meV in the second, and that gain is counted. One that runs out of steps may have up to 50 meV left. The size correction (after Kumagai and Oba) uses a static permittivity of 14.4 to 15.3 by axis. Of two sites it is on the one that is lowest at a charge of −1, by 0.66 eV in PBEsol. Its other charges were started only there, and on another site its levels may differ.", "Only the nearest neighbours are listed, so longer bonds may be left out.", "The remaining notes are on the crystal's structure and ground state.", "Without spin–orbit coupling, the gap in r²SCAN+rVV10 of a compound of Pb, Bi or Po can be far wider than the real one, as it is in PbTe and Bi₂Te₃.", "With spin–orbit coupling a gap in r²SCAN+rVV10 is usually too narrow, so it needn't be nearer the real one than the gap without."], "caution": "Some of these results are doubtful; see the notes after them.", "structure": {"cell": {"a": 5.169, "b": 19.292, "c": 8.694}, "sites": [["Ba", "4a", 0, 0.0361, 0], ["Ba", "4a", 0, 0.2018, 0.3338], ["Ca", "4a", 0, 0.404, 0.1521], ["Bi", "4a", 0, 0.1762, 0.7428], ["Bi", "4a", 0, 0.438, 0.7903]], "relaxed_in": "r²SCAN+rVV10", "starting_structure": "a calculated one from the Alexandria database"}, "values": {"host_band_gap_eV": 1.36, "stable_charges": [0, -1], "transition_levels": [{"charges": "0/-1", "above_valence_band_eV": 0.81, "below_conduction_band_eV": 0.55}], "formation_energy_with_fermi_level_at_valence_band_top_eV": {"0": 3.27, "-1": 4.08}, "formation_energy_with_fermi_level_in_mid_gap_eV": 3.27, "growth_for_these_energies": {"favours_the_defect": "most", "chemical_potentials_from_elements_at_0_K_eV": {"C": -0.05, "Bi": -1.7}, "in_equilibrium_with": ["solid Ba₃Bi₂ (structure by analogy)", "solid Ba₅Bi₃ from the Materials Project", "solid BaC₆ from the Materials Project"]}, "unpaired_electrons": {"0": 1, "-1": 0}, "capture_of_a_carrier": {"charge_before": -1, "captures": "hole", "zero_phonon_line_eV": 0.81, "relaxation_energy_eV": 0.45, "mean_phonon_energy_meV": 15, "huang_rhys_factor": null, "classical_barrier_to_nonradiative_capture_eV": 0.07, "emission_peak_if_radiative_eV": null, "emission_width_at_300_K_eV": null}}, "ground_state": {"method": "r²SCAN+rVV10", "program": "our DFT code", "energy_above_hull_meV_per_atom": 1, "magnetic_order": "none"}, "notes_on_the_results": {"notes": ["Aligned by the mean electrostatic potential, HSE06's valence-band top lies 0.15 eV below r²SCAN+rVV10's, and its conduction-band bottom 0.11 eV above r²SCAN+rVV10's, whose gap is 1.11 eV with the supercell's settings. These values leave out spin–orbit coupling, which narrows the ground state's gap by 0.37 eV. Unless it is said below, a deep level stays put while those edges move, so its depth changes by that edge's shift.", "At a charge of −1, it has 2 Ca at 2.51 Å and 4 Ba at 2.99 to 3.42 Å, where Bi had 2 Ca at 3.11 Å and 4 Ba at 3.51 to 3.59 Å, and lies 0.4 Å off the site. At a charge of 0, with one unpaired electron and 70% of the atoms' spin on one C, it has 2 Ca at 2.50 Å and 3 Ba at 2.76 to 3.30 Å, where Bi had 2 Ca at 3.11 Å and 4 Ba at 3.51 to 3.59 Å (of which 2 Ba are now 4.66 Å away), and lies 1.3 Å off the site.", "These energies put the crystal 1 meV per atom above its competing phases of other formulas, which is within the functional's error, so it is taken as level with them, which narrows the chemical potentials' range or fixes them.", "At a charge of −1 the defect can capture a hole from the valence-band top, which frees 0.81 eV. The atoms then move, by 14.9 amu^½ Å in mass-weighted distance, and give 0.45 eV to phonons, so the emission peaks at 0.36 eV. Of that relaxation, 0.08 eV is the correction for the cell's size, mostly for the ions' polarisation beyond it. The motion and its forces are only those within the cell. By the forces that set off that motion, the phonons' mean energy is 15 meV, and so the Huang–Rhys factor is 30. That makes the band 0.19 eV wide at half its height in the cold, and 0.37 eV at 300 K. The two states' parabolas cross 0.07 eV up, which is the classical barrier to capture without light. Any error in HSE06's gap passes into these energies. Stiff modes rule the phonons' mean energy, and far softer ones the atoms' motion, so that Huang–Rhys factor can't be trusted. By these energies so much of what the capture frees goes to phonons that it would hardly give light, so its peak and width are only for information. In our tests in GaN, this method's emission peaks were 0.15 to 0.9 eV too low.", "With the Fermi level at the valence-band top, the formation energy is 5.36 eV at a charge of +3, 4.32 eV at +2 and 4.64 eV at +1. By these runs those charges are never stable, and in a larger cell the defect may not keep them."]}, "run_times": {"this_property": ["Our DFT code, r²SCAN single point, 2 runs (10 atoms): 14 s (24 k-points) and 33 s (120 k-points) on 4 vCPUs (AMD EPYC).", "Our DFT code, r²SCAN single point with band energies, 2 runs (10 atoms, 24 k-points): 16 s (bands at 8 k-points) and 36 s (bands at 49 k-points) on 4 vCPUs (AMD EPYC).", "Our DFT code, HSE06 single point with band energies (10 atoms, 48 k-points, bands at 1 k-point): 1.8 min on 32 vCPUs (AMD EPYC).", "Our DFT code, r²SCAN single point with band energies (10 atoms, 48 k-points, bands at 4 k-points): 19 s on 4 vCPUs (AMD EPYC).", "Our DFT code, r²SCAN DFPT Γ-point phonons, permittivity and Born charges with their ground state (10 atoms, 48 k-points, 324-point k-mesh for the density and further k-points of its own for the field's response): 2.6 min on 16 vCPUs (AMD EPYC).", "pydefect, finite-size charge corrections, 27 runs: 2 to 3 s each on 4 vCPUs (AMD EPYC), summing to 69 s.", "Its runs, timed or not, include those on the perfect crystal, and any on an element, but not those behind its hull of competing phases."]}}